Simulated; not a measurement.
{"formula": "V3PdAg", "space_group": "I4mm", "property": "orbital make-up of the electronic states", "method": {"name": "r²SCAN, with Löwdin's projections of the states", "program": "our DFT code", "known_error": "In our tests on 61 crystals, our DFT code and VASP agreed within 0.05 eV on a centre and 1 point on a share nine times in ten, but another choice of orbitals often changes a share by 10 to 60% of itself, and typically moves a centre by 0.1 eV, or by 0.3 for an early metal's d and 0.7 for a metal's p."}, "notes": ["Our DFT code projects the states on free atoms' orbitals, made orthogonal by Löwdin's method, and our own script averages over energy, so counts and shares are approximate.", "A shell's centre is the mean energy of the middle 80% of its filled states, over all its element's atoms, and its marks are the means around their 10% and 90% points. Its count includes its share of the bonds, so a formally empty shell has one too.", "Energies are from the Fermi level, and states are counted down to −12 eV, or −17 for V 3d. A shell may have gaps between its marks, so its centre is a mean and needn't be a level. Weight in a distant band can pull a mark far out, and the centre too.", "Densities of states are of both spins, and are converged to about 5%, except beside narrow peaks and in dips. Those at the Fermi level are averaged over about 0.1 eV, so beside a steep edge they take in its tail.", "The rest of the states lies in shells that aren't named, such as most elements' outer s, or in no orbital, as between the atoms. Most metals' empty p shells aren't projected on, so their neighbours' counts and shares take in part of that weight.", "The remaining notes are on the crystal's structure and ground state.", "r²SCAN can give a metal moments that are too large, or that the real one lacks, and can choose the wrong order.", "r²SCAN's large moments on V made several metals' volumes over 5% too large in our tests."], "structure": {"cell": {"a": 3.023, "c": 16.025}, "sites": [["V", "2a", 0, 0, 0], ["V", "2a", 0, 0, 0.1761], ["V", "2a", 0, 0, 0.5865], ["Pd", "2a", 0, 0, 0.7719], ["Ag", "2a", 0, 0, 0.3883]], "relaxed_in": "r²SCAN", "starting_structure": "a calculated one from the Open Quantum Materials Database"}, "values": {"filled_shells": {"V 3d": {"electrons_per_atom": 3.9, "centre_eV": -1.86, "lower_mark_eV": -3.8, "upper_mark_eV": -0.5}, "Pd 4d": {"electrons_per_atom": 9.3, "centre_eV": -3.39, "lower_mark_eV": -5.1, "upper_mark_eV": -1.7}, "Ag 4d": {"electrons_per_atom": 9.8, "centre_eV": -5.15, "lower_mark_eV": -6.0, "upper_mark_eV": -3.4}}, "states_at_the_fermi_level_per_eV_per_atom": 0.79, "mean_states_per_eV_per_atom_in_ranges_from_the_fermi_level": {"−1.5 to 0 eV": 0.87, "−0.3 to 0 eV": 0.64, "0 to 0.3 eV": 0.81, "0 to 1.5 eV": 1.1}, "shares_at_the_fermi_level_percent": {"V 3d": 70, "Pd 4d": 7, "Ag 4d": 2, "the rest": 21}, "states_at_the_fermi_level_per_eV_per_atom_of_its_element": {"V 3d": 0.93, "Pd 4d": 0.29, "Ag 4d": 0.071}}, "ground_state": {"method": "r²SCAN", "program": "our DFT code", "energy_above_hull_meV_per_atom": 72, "magnetic_order": "antiferromagnetic"}, "notes_on_the_results": {"notes": ["Within 1.5 eV of the Fermi level the density of states, per eV and atom and averaged over about 0.1 eV, is highest (1.80) at the lower end of that range. Within 1.5 eV of the Fermi level it is lowest (0.56) at −0.25 eV."]}, "run_times": {"this_property": ["Our DFT code, r²SCAN single point with density of states (10 atoms, 648 k-points, 3,840-point k-mesh for the density of states, spin-polarised): 4.3 min on 16 vCPUs (Intel Xeon)."]}}